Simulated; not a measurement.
{"formula": "Y3Fe2Ge4", "space_group": "C2/m", "property": "electric field gradients and quadrupole couplings", "method": {"name": "r²SCAN", "program": "dft", "known_error": "In our tests on 74 crystals, none a known magnet or with a U, 83 quadrupole couplings lay typically 10% from the measured ones, but small ones can be far off, and in four salts with nearly degenerate d orbitals Fe's Mössbauer splittings were mostly 1.6 to 3 times too large."}, "notes": ["The gradients are for atoms at rest. Vzz is the tensor's principal value of largest size. A coupling is the size of eQVzz/h, for the isotope's tabulated quadrupole moment Q (Stone, IAEA, INDC(NDS)-0833, 2021). A site's number counts its element's sites in the structure's order.", "The gradients are those of the magnetic state, whose order, uneven filling of the orbitals or slight distortion can give a site a gradient or an asymmetry that the structure's symmetry forbids. Where it makes a site's atoms differ, the largest is given. An NQR line leaves out the hyperfine field of that order, which would split it.", "The remaining notes are on the crystal's structure and ground state.", "r²SCAN puts the magnetic metals Cr, Fe and Co too low in energy beside many of their compounds, so one that has been made can seem unstable, most of all where that element is among its competing phases.", "A non-collinear magnetic order, of which none was calculated, may be lower.", "r²SCAN can give a metal moments that are too large, or that the real one lacks, and can choose the wrong order."], "caution": "Some of these results are doubtful; see the notes after them.", "values": {"sites": {"Y1": {"Vzz_1e21_V_per_m2": 1.37, "asymmetry": 0.58}, "Y2": {"Vzz_1e21_V_per_m2": -2.15, "asymmetry": 0.2}, "Fe": {"Vzz_1e21_V_per_m2": 3.41, "asymmetry": 0.55}, "Ge1": {"Vzz_1e21_V_per_m2": 10.5, "asymmetry": 0.85, "Vzz_axis": "at 65° to its shortest bond (to Fe)", "isotope": "73Ge", "quadrupole_coupling_size_MHz": 49.6, "highest_NQR_line_MHz": 7.76}, "Ge2": {"Vzz_1e21_V_per_m2": -12.7, "asymmetry": 0.25, "Vzz_axis": "at 47° to its shortest bond (to Fe)", "isotope": "73Ge", "quadrupole_coupling_size_MHz": 60.2, "highest_NQR_line_MHz": 9.98}}}, "structure": {"cell": {"a": 10.763, "b": 4.196, "c": 8.161, "beta": 108.6}, "sites": [["Y", "2a", 0, 0, 0], ["Y", "4i", 0.3744, 0, 0.3062], ["Fe", "4i", 0.3155, 0, 0.6439], ["Ge", "4i", 0.097, 0, 0.4036], ["Ge", "4i", 0.2907, 0, 0.9239]], "relaxed_in": "r²SCAN", "starting_structure": "a calculated one from the Alexandria database"}, "ground_state": {"method": "r²SCAN", "program": "dft", "energy_above_hull_meV_per_atom": 40, "magnetic_order": "antiferromagnetic"}, "notes_on_the_results": {"notes": ["By Löwdin's projections, Ge1's p orbital along the axis of Vzz holds 0.97 electrons, and the two across it 1.15 each on average; Ge2's p orbital along the axis of Vzz holds 1.18 electrons, and the two across it 0.95 each on average. These counts move charge from anions to cations, so they compare only between sites with like neighbours, and to about 0.03 electron. In our tests such counts followed large changes of a gradient, but not always those of about 10%.", "At Y1, Y2 and Fe, a coarser mesh of k-points may change the gradient by up to a quarter, or by 0.04 × 10²¹ V/m² where it is small.", "Where the asymmetry is near 1, Vzz's sign and axis say little.", "The remaining notes are on the crystal's structure and ground state.", "In its magnetic order, a distortion strains the crystal by up to 0.2% and shifts atoms by up to 0.03 Å, which is averaged out in the structure that is given."]}, "run_times": {"this_property": ["r²SCAN single point with electric field gradients, 2 runs (18 atoms, spin-polarised): 64 s (270 k-points) and 6.4 min (600 k-points) on 16 vCPUs (AMD EPYC).", "r²SCAN single point (18 atoms, 270 k-points, spin-polarised): 1.8 min on 16 vCPUs (AMD EPYC).", "Together these used 2.5 vCPU-hours."]}}